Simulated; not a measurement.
{"formula": "MnPt2Au6", "space_group": "C2/m", "property": "plasma frequency and Fermi velocity", "method": {"name": "r²SCAN", "program": "The DFT code and BoltzTraP2 26.3.1", "known_error": "In our tests on 28 metals, its plasma frequencies missed the measured ones by 13% in the median and were mostly too high, most of all in the magnets Fe and FeSn, at 1.7 and 2.6 times the measured."}, "notes": ["BoltzTraP2 interpolated the bands from 3946 irreducible k-points. The sums over the Fermi surface are at 300 K, without spin–orbit coupling. The plasma frequency is Drude's, unscreened. All electrons are taken to have one mean free path λ, which isn't calculated. Correlations that make electrons heavier are left out.", "These are the figures of the magnetic order that is given, and can change much with that order.", "The remaining notes are on the crystal's structure and ground state.", "r²SCAN can give a metal moments that are too large, or that the real one lacks, and can choose the wrong order."], "values": {"plasma_frequency_eV": 4.83, "rms_fermi_velocity_1e5_m_per_s": 6.9, "resistivity_times_mean_free_path_1e-16_ohm_m2": 16.0, "lowest_plasma_frequency_eV": 4.46, "highest_plasma_frequency_eV": 5.24, "resistivity_times_mean_free_path_along_best_axis_1e-16_ohm_m2": 14.1, "resistivity_times_mean_free_path_along_worst_axis_1e-16_ohm_m2": 17.2}, "structure": {"cell": {"a": 12.281, "b": 3.991, "c": 6.427, "beta": 107.44}, "sites": [["Mn", "2a", 0, 0, 0], ["Pt", "4i", 0.4485, 0, 0.6732], ["Au", "4i", 0.1096, 0, 0.6689], ["Au", "4i", 0.2203, 0, 0.3327], ["Au", "4i", 0.3386, 0, 0.9972]], "relaxed_in": "r²SCAN", "starting_structure": "a calculated one from the Alexandria database"}, "ground_state": {"method": "r²SCAN", "program": "dft", "energy_above_hull_meV_per_atom": 61, "magnetic_order": "antiferromagnetic"}, "notes_on_the_results": {"notes": ["The plasma frequency is 5.24 eV at 8° from the normal to the bc plane, 4.76 along b and 4.46 at 8° from c, with a root mean square of 4.83. On their own k-mesh, these sums have 0.31 states per eV and atom at the Fermi level.", "The resistivity times λ is 14.1 × 10⁻¹⁶ Ω m² at 8° from the normal to the bc plane, 17.0 at 8° from c and 17.2 along b, with a harmonic mean of 16.0."]}, "run_times": {"this_property": ["r²SCAN single point with band energies, 26 runs (18 atoms, 320 k-points, spin-polarised): from 57 s (bands at 265 k-points) to 4.9 min (bands at 266 k-points) on 16 vCPUs, summing to 64 min.", "BoltzTraP2, band interpolation and Boltzmann transport, 4 runs (18 atoms, 12 bands): from 7 s (69 irreducible k-points) to 23 s (1,326 irreducible k-points) on 4 vCPUs (Intel Xeon), summing to 52 s.", "BoltzTraP2, band interpolation and Boltzmann transport (18 atoms, 12 bands, 3,946 irreducible k-points): 44 s on 32 vCPUs (Intel Xeon).", "Together these used 18 vCPU-hours."]}}